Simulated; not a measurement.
{"material": "P4/nmm ZrSiSe(001) on Fd-3m TiW(100) [bcc (100)]", "family": "joints between two conductors", "design": {"substrate": "TiW", "film": "ZrSiSe", "fit": 1}, "method": "One abrupt interface between two stoichiometric slabs in vacuum, at 0 K, with the film strained to the substrate. Indices are on the axes of each space group's standard setting. Each crystal was relaxed beforehand in r²SCAN+rVV10 in VASP. The learned potential PET-MAD ranked its faces and endings, and with D3 chose the arrangement, and but for magnetic metals and some other magnets set the film's thinning and inner displacements and each slab's far face, which DFT holds as they are. r²SCAN+rVV10 in our DFT code (PAW, 480 eV, dipole correction) relaxed up to 6 Å on each side of the interface, and the same atoms of each slab alone, for up to three pairs of endings. The values are those of the pair with the highest work of separation less the cost of its two cuts, which is the potential's less what the bare slabs gain in DFT.", "check_against_measurements": {"summary": "The works were compared with published values for 30 pairs. The 6 pairs of solid elements, whose values rest on estimated surface energies, were 0.27 J/m² off (root mean square), but the 24 of a metal on a carbide, nitride or boride, mostly measured as liquid drops and then raised by 28% (the median by which the solid metals' calculated surface energies exceed their liquids' measured surface tensions), were 1.3 J/m² too high on average, and their differences hardly beat predicting none (1.15 against 1.26 J/m²). The work functions of 41 faces, nearly all of elements, were 0.31 eV off, and 0.11 eV too low on average. Works between other compounds, and the distance, are unchecked. About a fifth of the library was added after this comparison: most of its magnets, ordered alloys and semimetals, every crystal of over 24 atoms, and those with Pr, Nd or a noble gas.", "properties": {"work of separation": {"bar": "missed, with an error in a change of 1.18 J/m², against a bar of 0.45 and 1.44 for predicting no change", "least_change_taken_as_resolved": "1.45 J/m²"}, "contact potential": {"bar": "missed, with an error in a change of 0.41 eV, against a bar of 0.30 and 0.82 for predicting no change", "least_change_taken_as_resolved": "0.45 eV"}}}, "warnings": ["TiW is a small ordered cell, which stands for a crystal whose mixed atoms are usually disordered.", "Nothing tests how far the two crystals would react in time, or whether this interface could be grown. Other faces, endings or oxygen contents can give very different values."], "caution": "Some of these results are doubtful; see the notes after them.", "substrate": {"formula": "TiW", "space_group": "Fd-3m", "lattice_lengths_A": [6.341, 6.341, 6.341], "face": "(100)", "cells_in_the_ending": 1, "outer_planes_before_relaxing": "TiW, TiW at 1.6 Å", "on_the_relaxed_bare_face": "each element's outermost atom lies at a depth of 0.0 Å for Ti and 0.2 Å for W", "bare_work_function_eV": 3.84}, "film": {"formula": "ZrSiSe", "space_group": "P4/nmm", "lattice_lengths_A": [3.61, 3.61, 8.538], "face": "(001)", "cells_in_the_ending": 1, "outer_planes_before_relaxing": "Se, Zr at 1.0 Å", "on_the_relaxed_bare_face": "each element's outermost atom lies at a depth of 0.0 Å for Se, 1.2 Å for Zr and 3.3 Å for Si", "note": "The lattice lengths are the unstrained crystal's, and the bare levels the strained film's.", "bare_work_function_eV": 4.95}, "fit": "8 cells of ZrSiSe(001) on 5 of TiW(100), with [1-10] along [01-3], in 100.5 Å² and 176 atoms; the film is strained by −1.8% and −1.8% in the plane and +2.6% along its normal", "values": {"work_of_separation_J_per_m2": 1.8, "shortest_distance_across_A": 2.44, "contact_potential_eV": 1.1}, "standard_errors": {}, "definitions": {"work_of_separation_J_per_m2": "The energy to part the interface into two relaxed slabs, with the film still strained.", "shortest_distance_across_A": "The shortest distance between an atom of the substrate and one of the film.", "contact_potential_eV": "The film's work function less the substrate's, on the bare faces that join."}, "search": ["the learned potential PET-MAD, with D3's dispersion, relaxed 32 placings, and has a work of separation of 2.21 J/m² for this one", "TiW ends, before relaxing and in one cell of its face, in TiW, TiW at 1.6 Å", "ZrSiSe ends, before relaxing and in one cell of its face, in Se, Zr at 1.0 Å", "TiW's indices are on its ordered cell's axes, and its (100) is the (100) face of its parent bcc"], "other_endings": [], "bonding": "shortest distance across 2.44 Å (Se–Ti, the film's atom first); contacts within 1.17 times their covalent radii and 0.7 Å of both atoms' shortest: Se–Ti 9.0 per nm² at 2.44–2.80 Å, Se–W 9.0 per nm² at 2.51–2.89 Å", "structure": {"cell_A": [[4.484, 8.968, 0.0], [-8.968, 4.484, 0.0], [0.0, 0.0, 43.2]], "symbols": "Ti W Ti W Ti W Ti W Ti W Ti W Ti W Ti W Ti W Ti W Ti W Ti W Ti W Ti W Ti W Ti W Ti W Ti W Ti W Ti W Ti W Ti W Ti W Ti W Ti W Ti W Ti W Ti W Ti W Ti W Ti W Ti W Ti W Ti W Ti W Ti W Ti W Ti W Ti W Ti W Se Zr Si Si Zr Se Se Zr Si Si Zr Se Se Zr Si Si Zr Se Se Zr Si Si Zr Se Se Zr Si Si Zr Se Se Zr Si Si Zr Se Se Zr Si Si Zr Se Se Zr Si Si Zr Se Se Zr Si Si Zr Se Se Zr Si Si Zr Se Se Zr Si Si Zr Se Se Zr Si Si Zr Se Se Zr Si Si Zr Se Se Zr Si Si Zr Se Se Zr Si Si Zr Se Se Zr Si Si Zr Se", "substrate_atoms": 80, "positions_from_the_learned_potential_A": [[-2.24, 4.48, 7.36], [-4.48, 6.73, 7.6], [-2.24, 6.72, 8.94], [-4.48, 4.48, 8.95], [-4.49, 6.73, 10.53], [-2.24, 4.48, 10.56], [-4.48, 4.48, 12.13], [-2.24, 6.73, 12.13], [-2.24, 4.49, 13.69], [-4.48, 6.73, 13.71], [-2.23, 6.71, 15.32], [-4.48, 4.5, 15.27], [-4.51, 6.73, 16.87], [-2.23, 4.51, 16.87], [-4.54, 4.7, 18.51], [-2.19, 6.69, 18.37], [-2.24, 8.97, 7.36], [-4.48, 11.21, 7.6], [-2.24, 11.21, 8.94], [-4.48, 8.97, 8.95], [-4.49, 11.21, 10.53], [-2.24, 8.97, 10.56], [-4.48, 8.97, 12.13], [-2.24, 11.21, 12.13], [-2.24, 8.96, 13.71], [-4.48, 11.21, 13.71], [-2.22, 11.21, 15.31], [-4.49, 8.97, 15.31], [-4.47, 11.21, 16.88], [-2.24, 8.96, 16.9], [-4.47, 8.95, 18.35], [-2.18, 11.29, 18.35], [-6.72, 4.48, 7.36], [-0.0, 2.24, 7.6], [-6.73, 6.72, 8.94], [-4.48, 13.45, 8.95], [-0.0, 2.24, 10.53], [-6.73, 4.48, 10.56], [-0.0, 0.0, 12.13], [-6.73, 6.73, 12.13], [-6.73, 4.49, 13.7], [0.0, 2.25, 13.7], [-6.74, 6.74, 15.31], [4.48, 8.96, 15.27], [-0.0, 2.22, 16.89], [-6.73, 4.49, 16.83], [-4.44, 13.28, 18.5], [-6.8, 6.66, 18.35], [-6.72, 8.97, 7.36], [-0.0, 6.73, 7.6], [2.24, 6.72, 8.94], [0.0, 4.48, 8.95], [-0.0, 6.73, 10.53], [-6.73, 8.97, 10.56], [0.0, 4.48, 12.13], [2.24, 6.73, 12.13], [2.24, 4.49, 13.71], [0.0, 6.73, 13.7], [2.24, 6.75, 15.33], [0.02, 4.49, 15.28], [-0.0, 6.74, 16.84], [2.24, 4.5, 16.91], [0.12, 4.55, 18.51], [2.17, 6.79, 18.37], [2.25, 8.97, 7.36], [-0.0, 11.21, 7.6], [-2.24, 2.24, 8.94], [0.0, 8.97, 8.95], [-0.0, 11.21, 10.53], [2.24, 8.97, 10.56], [-0.0, 8.97, 12.13], [-2.24, 2.24, 12.13], [2.24, 8.96, 13.7], [-4.49, 2.24, 13.7], [-2.24, 2.25, 15.29], [-0.02, 8.97, 15.28], [-4.49, 2.28, 16.89], [2.22, 8.96, 16.87], [-0.12, 8.93, 18.51], [-2.25, 2.25, 18.14], [-4.49, 3.37, 35.84], [-3.37, 5.61, 34.68], [-5.05, 5.05, 32.53], [-2.81, 3.93, 32.53], [-4.49, 3.37, 30.36], [-3.37, 5.61, 29.28], [-4.49, 3.37, 27.02], [-3.37, 5.62, 25.94], [-5.05, 5.05, 23.79], [-2.81, 3.94, 23.79], [-4.51, 3.4, 21.66], [-3.34, 5.64, 20.55], [-2.24, 7.86, 35.84], [-1.12, 10.1, 34.68], [-2.81, 9.53, 32.53], [-0.57, 8.41, 32.53], [-2.25, 7.85, 30.36], [-1.13, 10.1, 29.28], [-2.25, 7.86, 27.02], [-1.13, 10.1, 25.94], [-2.81, 9.54, 23.79], [-0.57, 8.42, 23.79], [-2.22, 7.86, 21.66], [-1.15, 10.13, 20.54], [1.12, 8.98, 35.84], [-2.24, 2.25, 34.68], [0.55, 10.66, 32.53], [2.79, 9.54, 32.53], [1.11, 8.97, 30.36], [-2.25, 2.25, 29.28], [1.11, 8.98, 27.02], [-2.25, 2.25, 25.94], [0.55, 10.67, 23.79], [2.79, 9.54, 23.79], [1.09, 8.96, 21.66], [-2.25, 2.25, 20.64], [-0.0, 1.13, 35.84], [1.12, 3.37, 34.68], [-0.57, 2.81, 32.53], [-7.29, 6.17, 32.53], [-0.01, 1.13, 30.36], [1.11, 3.37, 29.28], [-0.01, 1.13, 27.02], [1.11, 3.37, 25.94], [-0.57, 2.81, 23.79], [-7.29, 6.17, 23.79], [0.0, 1.11, 21.66], [1.13, 3.35, 20.53], [-1.12, 4.49, 35.84], [-0.0, 6.73, 34.68], [-1.69, 6.17, 32.53], [0.55, 5.05, 32.53], [-1.13, 4.49, 30.36], [-0.01, 6.73, 29.28], [-1.13, 4.49, 27.02], [-0.01, 6.74, 25.94], [-1.69, 6.18, 23.79], [0.55, 5.05, 23.79], [-1.11, 4.51, 21.66], [-0.01, 6.74, 20.11], [2.24, 5.61, 35.84], [3.36, 7.86, 34.68], [1.67, 7.29, 32.53], [-5.05, 10.66, 32.53], [2.23, 5.61, 30.36], [3.35, 7.85, 29.28], [2.23, 5.62, 27.02], [3.35, 7.86, 25.94], [1.66, 7.3, 23.79], [-5.06, 10.66, 23.79], [2.19, 5.62, 21.66], [3.32, 7.84, 20.55], [-3.37, 11.22, 35.84], [-6.73, 4.49, 34.68], [-3.93, 12.9, 32.53], [-1.69, 11.78, 32.53], [-3.37, 11.22, 30.36], [-6.73, 4.49, 29.28], [-3.37, 11.22, 27.02], [-6.73, 4.49, 25.94], [-3.93, 12.9, 23.79], [-1.69, 11.79, 23.79], [-3.36, 11.25, 21.66], [-6.74, 4.5, 20.2], [-5.61, 6.74, 35.84], [-4.49, 8.98, 34.68], [-6.17, 8.41, 32.53], [-3.93, 7.29, 32.53], [-5.61, 6.73, 30.36], [-4.49, 8.97, 29.28], [-5.61, 6.74, 27.02], [-4.49, 8.98, 25.94], [-6.18, 8.42, 23.79], [-3.93, 7.29, 23.79], [-5.62, 6.71, 21.66], [-4.5, 8.98, 20.78]], "relaxed_positions_A": [[-2.24, 4.48, 7.36], [-4.48, 6.73, 7.6], [-2.24, 6.72, 8.94], [-4.48, 4.48, 8.95], [-4.49, 6.73, 10.53], [-2.24, 4.48, 10.56], [-4.48, 4.48, 12.13], [-2.24, 6.73, 12.13], [-2.23, 4.48, 13.7], [-4.48, 6.72, 13.69], [-2.24, 6.7, 15.32], [-4.49, 4.49, 15.29], [-4.51, 6.72, 16.85], [-2.22, 4.48, 16.87], [-4.59, 4.74, 18.53], [-2.18, 6.63, 18.41], [-2.24, 8.97, 7.36], [-4.48, 11.21, 7.6], [-2.24, 11.21, 8.94], [-4.48, 8.97, 8.95], [-4.49, 11.21, 10.53], [-2.24, 8.97, 10.56], [-4.48, 8.97, 12.13], [-2.24, 11.21, 12.13], [-2.23, 8.96, 13.7], [-4.49, 11.21, 13.69], [-2.24, 11.2, 15.31], [-4.48, 8.97, 15.33], [-4.46, 11.2, 16.88], [-2.25, 8.96, 16.88], [-4.47, 8.92, 18.34], [-2.16, 11.31, 18.38], [-6.72, 4.48, 7.36], [-0.0, 2.24, 7.6], [-6.73, 6.72, 8.94], [-4.48, 13.45, 8.95], [-0.0, 2.24, 10.53], [-6.73, 4.48, 10.56], [0.0, 0.0, 12.13], [-6.73, 6.73, 12.13], [-6.73, 4.48, 13.71], [0.01, 2.24, 13.69], [-6.74, 6.74, 15.31], [4.48, 8.96, 15.29], [-0.01, 2.21, 16.91], [-6.73, 4.49, 16.82], [-4.39, 13.21, 18.53], [-6.81, 6.64, 18.39], [-6.72, 8.97, 7.36], [-0.0, 6.73, 7.6], [2.24, 6.72, 8.94], [0.0, 4.48, 8.95], [-0.0, 6.73, 10.53], [-6.73, 8.97, 10.56], [0.0, 4.48, 12.13], [2.24, 6.73, 12.13], [2.23, 4.49, 13.7], [0.0, 6.73, 13.7], [2.25, 6.75, 15.33], [0.03, 4.49, 15.31], [-0.0, 6.73, 16.88], [2.25, 4.49, 16.89], [0.17, 4.55, 18.53], [2.17, 6.83, 18.41], [2.25, 8.97, 7.36], [-0.0, 11.21, 7.6], [-2.24, 2.24, 8.94], [0.0, 8.97, 8.95], [-0.0, 11.21, 10.53], [2.24, 8.97, 10.56], [0.0, 8.97, 12.13], [-2.24, 2.24, 12.13], [2.24, 8.97, 13.7], [-4.49, 2.24, 13.69], [-2.24, 2.24, 15.32], [-0.03, 8.97, 15.31], [-4.48, 2.28, 16.91], [2.22, 8.97, 16.87], [-0.17, 8.91, 18.53], [-2.24, 2.24, 18.15], [-4.49, 3.37, 35.95], [-3.37, 5.62, 34.78], [-5.05, 5.05, 32.63], [-2.81, 3.93, 32.63], [-4.5, 3.37, 30.47], [-3.37, 5.61, 29.39], [-4.5, 3.38, 27.13], [-3.37, 5.62, 26.05], [-5.06, 5.05, 23.87], [-2.81, 3.94, 23.88], [-4.49, 3.38, 21.74], [-3.34, 5.64, 20.6], [-2.25, 7.86, 35.95], [-1.13, 10.1, 34.78], [-2.81, 9.54, 32.63], [-0.57, 8.42, 32.63], [-2.25, 7.85, 30.47], [-1.13, 10.1, 29.39], [-2.25, 7.86, 27.13], [-1.13, 10.1, 26.05], [-2.81, 9.55, 23.88], [-0.57, 8.42, 23.87], [-2.24, 7.87, 21.74], [-1.15, 10.13, 20.58], [1.12, 8.98, 35.95], [-2.25, 2.25, 34.78], [0.55, 10.66, 32.63], [2.79, 9.54, 32.63], [1.11, 8.97, 30.47], [-2.25, 2.25, 29.39], [1.11, 8.98, 27.13], [-2.25, 2.25, 26.05], [0.55, 10.66, 23.88], [2.79, 9.54, 23.88], [1.11, 8.98, 21.74], [-2.25, 2.25, 20.66], [-0.01, 1.13, 35.95], [1.12, 3.37, 34.78], [-0.57, 2.81, 32.63], [-7.3, 6.17, 32.63], [-0.01, 1.13, 30.47], [1.11, 3.37, 29.39], [-0.01, 1.13, 27.13], [1.11, 3.37, 26.05], [-0.57, 2.81, 23.88], [-7.29, 6.17, 23.87], [-0.01, 1.13, 21.74], [1.13, 3.34, 20.58], [-1.13, 4.49, 35.95], [-0.01, 6.74, 34.78], [-1.69, 6.17, 32.63], [0.55, 5.05, 32.63], [-1.13, 4.49, 30.47], [-0.01, 6.73, 29.39], [-1.13, 4.5, 27.13], [-0.01, 6.74, 26.05], [-1.68, 6.18, 23.87], [0.54, 5.06, 23.87], [-1.13, 4.5, 21.74], [-0.01, 6.73, 20.18], [2.24, 5.62, 35.95], [3.36, 7.86, 34.78], [1.67, 7.29, 32.63], [-5.05, 10.66, 32.63], [2.23, 5.61, 30.47], [3.35, 7.85, 29.39], [2.23, 5.62, 27.13], [3.35, 7.86, 26.05], [1.66, 7.29, 23.87], [-5.06, 10.66, 23.88], [2.21, 5.61, 21.74], [3.32, 7.83, 20.6], [-3.37, 11.22, 35.95], [-6.73, 4.49, 34.78], [-3.93, 12.9, 32.63], [-1.69, 11.78, 32.63], [-3.37, 11.22, 30.47], [-6.74, 4.49, 29.39], [-3.37, 11.22, 27.13], [-6.74, 4.5, 26.05], [-3.93, 12.91, 23.87], [-1.7, 11.79, 23.87], [-3.38, 11.23, 21.74], [-6.73, 4.5, 20.32], [-5.61, 6.74, 35.95], [-4.49, 8.98, 34.78], [-6.17, 8.41, 32.63], [-3.93, 7.29, 32.63], [-5.62, 6.73, 30.47], [-4.5, 8.98, 29.39], [-5.62, 6.74, 27.13], [-4.49, 8.98, 26.05], [-6.18, 8.41, 23.89], [-3.93, 7.3, 23.88], [-5.61, 6.73, 21.74], [-4.5, 8.98, 20.78]], "largest_force_eV_per_A": 0.03}, "notes_on_the_results": {"warnings": ["ZrSiSe has few states at its Fermi level, which its faces, strain or doping can therefore move, and it's calculated without spin–orbit coupling."]}, "run_times": ["structure search with the learned potential PET-MAD and D3 (176 atoms): 242 s on 16 vCPUs (AMD EPYC).", "r²SCAN+rVV10 relaxation of a slab in our DFT code, 3 runs (80 to 176 atoms): 72 to 873 s each on 16 vCPUs (Intel Xeon).", "r²SCAN+rVV10 single point of a slab in our DFT code (176 atoms): 246 s on 60 vCPUs (AMD EPYC).", "r²SCAN+rVV10 single point of a slab in our DFT code, 2 runs (80 to 96 atoms): 202 to 256 s each on 16 vCPUs (Intel Xeon)."]}